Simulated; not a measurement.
{"guest": "O", "face": "TiSi(210)", "about": "O on the face and between the atoms under it. That bears on whether it gathers at the face of a growing film of TiSi, or is buried in it. The face was cut from the crystal with a = 6.52, b = 3.63, c = 4.99 Å, with Si and Ti outermost.", "coverage": "5 O atoms in the cell, or 5.1 on each nm². One goes under the face while the others stay on their sites.", "method": "Plane-wave PAW DFT in VASP 6.6.1, with its usual datasets at 450 eV. rev-vdW-DF2 made the structures, from the proposals of the learned potential PET-MAD. RPBE, BEEF-vdW and r²SCAN+rVV10 are single points on those, with all lengths scaled to each one's own lattice. The face is an ideal one, in a small cell with no other defect, and energies are electronic unless they say otherwise. The slab is Ti40Si40, 10.6 Å thick with its lowest 24 atoms held, in a cell of 0.97 nm² by 24 Å. Its k-mesh is 2×2 shifted for structures and 3×4 shifted for energies, which are extrapolated from a Gaussian smearing of 0.2 eV, and have a dipole correction. The slab's runs have no spin, and each state was tested for a magnet from one start in rev-vdW-DF2. Against rev-vdW-DF2's, lengths are +1.0% in RPBE, +0.1% in BEEF-vdW, -0.2% in r²SCAN+rVV10. A depth is measured from the surface that a ball of radius 4 Å traces as it rolls over the film's nuclei. An atom is on the face where that is negative, shallow down to 2.15 Å, and deep from there to 4.3 Å.", "search": "PET-MAD relaxed 64 layers on the lone atom's sites, and DFT 3 of them. The layer is the lowest whose atoms all stay apart and on the face. The atom that goes under is PET-MAD's most weakly bound, among those whose removal moves no other by over 0.9 Å, if there are any. PET-MAD relaxed 378 starts of that atom, on the face and under it, and found 28 minima that leave the other atoms on their sites. DFT relaxed the lowest few of each zone, and also started in up to three shallow holes where PET-MAD has no minimum. A zone's state is the lowest that ended there. Any structure in which whole planes of the film had slid was set aside, even if lower, since these values are for the unfaulted film. PET-MAD then tried 96 bands between near minima, and 48 pushes of the atom. A top is the highest saddle that DFT converged on the lowest route that was found between two states, and was followed down on both sides. A route may begin at any site on the face whose depth is less than −0.8 Å, since moves along the face are taken to be easier. A lower state or route may exist, and a hop this near the face needn't have the bulk's barrier.", "known_errors": ["Our check against measurements, mostly quoted ones, had only lone atoms in pure metals, with no halogen and only two on a lattice site. It added the interstitials' zero-point energies. For the deepest H's energy against the enthalpy of solution in the bulk, in 14 cases (H), rev-vdW-DF2 was off by a mean 0.11 eV (24% of their mean size), and by 21% in the changes between them, which met our mark. The first figure is 42% in RPBE, 52% in BEEF-vdW and 23% in r²SCAN+rVV10. For the face's state against the deepest, beside the enthalpy of segregation, in 15 cases (C, S, Si and H), rev-vdW-DF2 was off by a mean 0.29 eV (23% of their mean size), and by 56% in the changes between them, which missed our mark. The first figure is 25% in RPBE, 25% in BEEF-vdW and 30% in r²SCAN+rVV10. Those on a lattice site were off by 0.70 eV (50%) and 0.75 eV (79%), against measurements that we had marked beforehand as weak.", "For the barriers against measured ones, most of which are of diffusion in the bulk and were set beside the inner hop's, in 15 cases (C, H, N and O), rev-vdW-DF2 was off by a mean 0.24 eV (18% of their mean size), and by 34% in the changes between them, which missed our mark. The first figure is 17% in RPBE, 19% in BEEF-vdW and 19% in r²SCAN+rVV10.", "In random samples, the differences between a case's states and tops moved by a mean 0.01 eV (1% of their mean size) and at most 0.10 eV, in 174 cases, with two more k-points each way in rev-vdW-DF2. Lone atoms' formation energies then moved by a mean 0.01 eV (1% of their mean size) and at most 0.14 eV, in 171 cases. The Bader charges' grid wasn't tested.", "Our DFT code, a second code with its own datasets, differed on the energies between states and tops by a mean 0.02 eV (1% of their mean size) and at most 0.14 eV, in 122 cases, and in r²SCAN+rVV10 by a mean 0.02 eV (1% of their mean size) and at most 0.15 eV, in 122 cases. It didn't repeat the formation energies.", "On lattice sites, a larger slab moved those differences in rev-vdW-DF2 by a mean 0.11 eV (13% of their mean size) and at most 0.53 eV, in 18 cases, and the formation energies by a mean 0.09 eV (5% of their mean size) and at most 0.59 eV, in 20 cases.", "Between the atoms, a larger slab moved those differences in rev-vdW-DF2 by a mean 0.08 eV (4% of their mean size) and at most 0.37 eV, in 9 cases, and the formation energies by a mean 0.05 eV (4% of their mean size) and at most 0.20 eV, in 9 cases.", "With three times the starts, on the same potential, 1 of 119 states and 1 of 15 tops were new or over 0.05 eV lower."], "states": {"on the face": {"mean_formation_energy_eV": {"from": "H2O less H2, in the gas", "rev-vdW-DF2": -1.56, "RPBE": -1.11, "BEEF-vdW": -1.39, "r²SCAN+rVV10": -1.58, "range": "0.47 eV, 33% of their mean size", "signs": "agree"}, "in_rev-vdW-DF2": {"depth_Å": -1.34, "height_over_the_clean_face's_outermost_atoms_Å": 0.8, "nearest_neighbours_Å": {"Si": [1.72], "Ti": [2.0, 2.04]}, "nearest_other_guest_Å": 2.39, "bader_charge_e": -1.37, "largest_move_of_a_film_atom_Å": 0.56, "strain_energy_of_the_film_without_its_guests_on_the_structures_mesh_eV": 1.81, "wavenumbers_cm-1": "367 444 581", "it_and_its_neighbours_Å": "O 0.00 0.00 0.80; Si 0.76 1.51 0.49; Ti 0.99 -0.92 -0.67; Ti -1.66 0.60 -0.23; O 4.86 1.58 0.61; O -3.81 -2.84 0.64; O -0.80 2.25 0.63; O 1.46 -2.47 0.66"}}, "shallow": {"energy_over_that_on_the_face_eV": {"rev-vdW-DF2": 1.17, "RPBE": 1.42, "BEEF-vdW": 1.38, "r²SCAN+rVV10": 1.4, "range": "0.25 eV, 19% of their mean size", "signs": "agree"}, "in_rev-vdW-DF2": {"depth_Å": 0.91, "height_over_the_clean_face's_outermost_atoms_Å": -1.58, "nearest_neighbours_Å": {"Ti": [1.98, 2.02, 2.02, 2.05], "Si": [2.41]}, "nearest_other_guest_Å": 3.79, "bader_charge_e": -1.3, "largest_move_of_a_film_atom_Å": 0.32, "strain_energy_of_the_film_without_its_guests_on_the_structures_mesh_eV": 1.32, "wavenumbers_cm-1": "390 444 520", "it_and_its_neighbours_Å": "O 0.00 0.00 -1.58; Ti 1.24 0.92 -0.34; Ti -0.86 -1.66 -0.82; Ti -1.45 0.92 -2.65; Ti 1.36 -0.35 -3.08; Si -1.42 0.72 0.23; O 0.64 5.28 0.67; O 2.92 0.83 0.68; O -0.56 -3.17 0.62; O -2.94 1.29 0.77"}}, "deep": {"energy_over_that_on_the_face_eV": {"rev-vdW-DF2": 1.87, "RPBE": 2.1, "BEEF-vdW": 2.09, "r²SCAN+rVV10": 2.14, "range": "0.27 eV, 13% of their mean size", "signs": "agree"}, "in_rev-vdW-DF2": {"depth_Å": 3.42, "height_over_the_clean_face's_outermost_atoms_Å": -4.08, "nearest_neighbours_Å": {"Ti": [1.98, 2.0, 2.07, 2.08], "Si": [2.38]}, "nearest_other_guest_Å": 4.85, "bader_charge_e": -1.3, "largest_move_of_a_film_atom_Å": 0.34, "strain_energy_of_the_film_without_its_guests_on_the_structures_mesh_eV": 1.65, "wavenumbers_cm-1": "324 357 542", "it_and_its_neighbours_Å": "O 0.00 0.00 -4.08; Ti 1.09 0.70 -2.58; Ti -1.50 0.77 -5.16; Ti 1.36 -0.54 -5.55; Ti -0.90 -1.66 -3.21; Si 0.90 2.02 -4.96; O 0.49 -0.56 0.71; O -1.79 3.90 0.69; O -5.21 -0.14 0.69; O -2.95 -4.55 0.66"}}}, "barriers": {"rates": "By transition-state theory for one atom, at kT/h over the highest in free energy of the top and the two states, with no tunnelling or count of equivalent paths. Only that atom vibrates, harmonically and as in rev-vdW-DF2, with modes under 50 cm⁻¹ raised to that. At a top it has the two modes across its own motion.", "°C": [200, 300, 400], "from the face to the shallow state": {"route": "PET-MAD's route has 3 saddles, of which DFT tried the highest 1. DFT tried the tops of 2 routes.", "inward": {"barrier_eV": {"rev-vdW-DF2": 1.69, "RPBE": 1.94, "BEEF-vdW": 1.87, "r²SCAN+rVV10": 1.94, "range": "0.25 eV, 13% of their mean size"}, "rev-vdW-DF2_zero_point_change_to_the_top_eV": -0.03, "rev-vdW-DF2_prefactor_at_300_°C_per_s": "7.4e+12", "log10_rate_constant_per_s": {"rev-vdW-DF2": [-4.9, -1.7, 0.5], "RPBE": [-7.5, -3.9, -1.4], "BEEF-vdW": [-6.8, -3.4, -0.9], "r²SCAN+rVV10": [-7.6, -4.0, -1.4], "range": [2.7, 2.3, 1.9]}}, "outward": {"barrier_eV": {"rev-vdW-DF2": 0.52, "RPBE": 0.51, "BEEF-vdW": 0.5, "r²SCAN+rVV10": 0.54, "range": "0.04 eV, 8% of their mean size"}, "rev-vdW-DF2_zero_point_change_to_the_top_eV": -0.02, "rev-vdW-DF2_prefactor_at_300_°C_per_s": "7.2e+12", "log10_rate_constant_per_s": {"rev-vdW-DF2": [7.6, 8.5, 9.2], "RPBE": [7.6, 8.5, 9.2], "BEEF-vdW": [7.8, 8.7, 9.3], "r²SCAN+rVV10": [7.3, 8.3, 9.0], "range": [0.5, 0.4, 0.3]}}, "top_in_rev-vdW-DF2": {"depth_Å": 0.93, "height_over_the_clean_face's_outermost_atoms_Å": -1.24, "nearest_neighbours_Å": {"Ti": [1.99, 2.0, 2.04], "Si": [2.02]}, "nearest_other_guest_Å": 3.2, "bader_charge_e": -1.37, "largest_move_of_a_film_atom_Å": 0.72, "strain_energy_of_the_film_without_its_guests_on_the_structures_mesh_eV": 2.02, "wavenumbers_cm-1": "475 512", "it_and_its_neighbours_Å": "O 0.00 0.00 -1.24; Ti -0.53 -1.85 -0.76; Ti 1.57 0.86 -0.34; Si -0.85 0.38 0.55; Ti -1.08 0.90 -2.71; O 1.00 5.21 0.68; O 3.27 0.75 0.67; O -0.17 -3.31 0.65; O -2.36 1.17 0.58"}, "minima_on_its_two_sides_in_rev-vdW-DF2": {"outer": {"is": "with one of the film's atoms moved by over 1.5 Å", "depth_Å": -0.56, "eV_against_the_top_on_the_structures_mesh": -1.25}, "inner": {"is": "shallow", "depth_Å": 0.91, "eV_against_the_top_on_the_structures_mesh": -0.53}}}, "from the shallow state to the deep state": {"route": "PET-MAD's route has 9 saddles, of which DFT tried the highest 2.", "inward": {"no_single_barrier_or_rate": "On PET-MAD the route passes a minimum 1.2 eV under this state, at a depth of -1.2 Å, from which it has to climb 2.6 eV. If it is that deep, it would hold the atom, and the top's height wouldn't give the time that this way takes.", "top_over_this_state_eV": {"rev-vdW-DF2": 1.44, "RPBE": 1.29, "BEEF-vdW": 1.37, "r²SCAN+rVV10": 1.38, "range": "0.15 eV, 11% of their mean size"}}, "outward": {"no_single_barrier_or_rate": "On PET-MAD the route passes a minimum 1.9 eV under this state, at a depth of -1.2 Å, from which it has to climb 1.7 eV. If it is that deep, it would hold the atom, and the top's height wouldn't give the time that this way takes.", "top_over_this_state_eV": {"rev-vdW-DF2": 0.74, "RPBE": 0.61, "BEEF-vdW": 0.66, "r²SCAN+rVV10": 0.65, "range": "0.13 eV, 20% of their mean size"}}, "top_in_rev-vdW-DF2": {"depth_Å": 2.3, "height_over_the_clean_face's_outermost_atoms_Å": -2.95, "nearest_neighbours_Å": {"Si": [1.68], "Ti": [1.92, 1.99]}, "nearest_other_guest_Å": 3.77, "bader_charge_e": -1.51, "largest_move_of_a_film_atom_Å": 0.48, "strain_energy_of_the_film_without_its_guests_on_the_structures_mesh_eV": 2.25, "wavenumbers_cm-1": "523 696", "it_and_its_neighbours_Å": "O 0.00 0.00 -2.95; Si 0.16 -1.57 -2.39; Ti -1.67 0.90 -3.26; Ti 1.70 1.01 -2.71; O -2.79 -3.63 0.71; O -5.01 0.80 0.64; O 2.57 -3.22 0.70; O 0.23 1.24 0.61"}, "minima_on_its_two_sides_in_rev-vdW-DF2": {"outer": {"is": "shallow", "depth_Å": 1.0, "eV_against_the_top_on_the_structures_mesh": -1.41}, "inner": {"is": "deep", "depth_Å": 2.98, "eV_against_the_top_on_the_structures_mesh": -0.53}}}}, "run_times": ["rev-vdW-DF2 single points on a crystal at several volumes in VASP (8 atoms): 549 s on 16 vCPUs (Intel Xeon).", "RPBE single points on a crystal at several volumes in VASP (8 atoms): 211 s on 16 vCPUs (Intel Xeon).", "BEEF-vdW single points on a crystal at several volumes in VASP (8 atoms): 566 s on 16 vCPUs (Intel Xeon).", "r²SCAN+rVV10 single points on a crystal at several volumes in VASP (8 atoms): 863 s on 16 vCPUs (AMD EPYC).", "a search with the learned potential PET-MAD, 9 runs (80 to 85 atoms): 17 to 4,998 s each on 16 vCPUs (AMD EPYC, Intel Xeon).", "rev-vdW-DF2 relaxation of a slab in VASP, with the learned potential PET-MAD choosing the steps, 18 runs (80 to 85 atoms): 752 to 5,167 s each on 16 vCPUs (AMD EPYC, Intel Xeon).", "rev-vdW-DF2 single point on a slab in VASP, with Bader's charges by critic2, 9 runs (80 to 85 atoms): 1,332 to 4,116 s each on 16 vCPUs (AMD EPYC, Intel Xeon).", "RPBE, BEEF-vdW and r²SCAN+rVV10 single points on a slab in VASP, 6 runs (80 to 85 atoms): 6,242 to 8,007 s each on 16 vCPUs (AMD EPYC, Intel Xeon).", "rev-vdW-DF2 test for spin in VASP (80 atoms): 1,394 s on 16 vCPUs (AMD EPYC).", "rev-vdW-DF2 test for spin, force constants of a guest, and single point without it in VASP, 5 runs (85 atoms): 2,487 to 5,580 s each on 16 vCPUs (AMD EPYC, Intel Xeon).", "rev-vdW-DF2 search for a saddle in VASP, with the learned potential PET-MAD choosing the steps, 4 runs (85 atoms): 1,421 to 4,947 s each on 16 vCPUs (AMD EPYC).", "rev-vdW-DF2 relaxations from a saddle's two sides in VASP, with the learned potential PET-MAD choosing the steps, 2 runs (85 atoms): 4,462 to 4,808 s each on 16 vCPUs (AMD EPYC, Intel Xeon).", "rev-vdW-DF2 relaxation of a molecule, and its single points in four functionals, in VASP, 2 runs (2 to 3 atoms): 132 to 209 s each on 16 vCPUs (AMD EPYC)."]}